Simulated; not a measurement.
{"formula": "MnI2", "space_group": "P-3m1", "property": "the band gap in LAK, TASK, mTASK or HLE17, semilocal stand-ins for a hybrid", "method": {"name": "a meta-GGA made for gaps, starting from the crystal as relaxed in r²SCAN+U+rVV10 (U = 1.7 eV on Mn)", "program": "VASP 6.6.1", "settings": {"functional": "HLE17"}, "run_in": "HLE17", "in_general": "Each meta-GGA is self-consistent on the ground state's structure and magnetic order, without spin–orbit coupling. In our tests against measured gaps, mean errors for s–p semiconductors and wide-gap insulators were: TASK +0.1 and −0.5 eV, mTASK +0.4 and +0.5, LAK −0.2 and −2.4, HLE17 −0.3 and −1.7, and r²SCAN −0.6 and −2.5. All were low for oxides with empty d shells, and TASK averaged −0.7 in oxides and fluorides. VASP gives the levels, and our own scripts find the band edges. Any check in GPAW calls Libxc through a wrapper of our own for LAK and HLE17, and makes some of its PAW files afresh.", "caveats": ["HLE17's authors scaled its exchange and correlation empirically, partly to match semiconductors' measured band gaps, and this crystal may have been among those used."]}, "structure": {"cell": {"a": 4.144, "c": 6.843}, "sites": [["Mn", "1a", 0, 0, 0], ["I", "2d", "1/3", "2/3", 0.2438]], "relaxed_in": "r²SCAN+U+rVV10 (U = 1.7 eV on Mn)", "starting_structure": "a calculated one from the Materials Project"}, "values": {"band_gap_in_HLE17_in_eV": 2.4, "excess_of_the_least_direct_gap_over_the_band_gap_in_HLE17_in_eV": 0.19}, "notes_on_the_results": {"notes": ["Band gap in HLE17, by VASP, on the structure and in the magnetic order that r²SCAN+U+rVV10 gave: 2.40 eV, indirect. The least direct gap is 2.58 eV. That is in the zone of the magnetic cell, which is twice as large as the crystal's primitive cell and folds its bands.", "Band gap in r²SCAN+U+rVV10 itself, by our DFT code in the ground state: 2.82 eV, indirect.", "Moments within atomic spheres in HLE17: Mn 4.65 μB (r²SCAN+U+rVV10 has 4.63)."]}, "run_times": {"this_calculation": ["VASP, HLE17 ground state and band-edge search, including its r²SCAN start (6 atoms, 72 k-points, spin-polarised): 6.5 min on 16 vCPUs (AMD EPYC)."]}}